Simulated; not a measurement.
{"reaction": "Zr(OMe)3(SH) → Zr(OMe)3 + SH", "what": "Loss of SH from trimethoxo(sulfanyl)zirconium as a radical, in the gas", "ligands": {"OMe": "methoxo", "SH": "sulfanyl"}, "about": "Each species is calculated as one uncharged molecule in vacuum, in its lowest form found, whatever its form in a real solid, liquid or vapour. Molecules are chosen to fill series, and some have never been made.", "series": ["Loss of SH from M(OMe)3(SH) as a radical, in the gas", "Loss of X from Zr(OMe)3X as a radical, in the gas", "Loss of SH from Zr(SH)Z3 as a radical, in the gas"], "method": {"program": "The DFT code, in Gaussian basis sets, with all electrons and scalar relativity (X2C).", "structures": "Shapes, conformers and spins were searched with the learned potential OrbMol-v2. The lowest few of each spin were then relaxed in PBE0-D3(BJ), which also gave the harmonic vibrations. That used x2c-TZVPPall on C and H, and the energies' basis on other atoms.", "energies": "Single points on those structures, each with a search for lower electronic states, in x2c-TZVPPall (quadruple zeta from K on) with added diffuse functions, and with no counterpoise correction. Open shells are unrestricted, and so is a singlet where that lowers it. Each species has the spin that is lowest in ωB97M-V, which is the main method. ωB97M(2) is a double hybrid. Its second-order term can fail badly for a partly filled d shell, above all in the first row.", "CCSD(T)": "On restricted Hartree–Fock orbitals, in x2c-TZVPPall, plus MP2's change on going to x2c-QZVPPall with added diffuse functions. Hf to Hg instead have cc-pwCVTZ-PP and cc-pwCVQZ-PP, with core potentials. The valence is correlated, with any shells just under it, and the rest is frozen. It isn't extrapolated to a complete basis.", "thermal_terms": "An ideal gas at 1 bar, of rigid rotors with PBE0-D3(BJ)'s unscaled harmonic vibrations. The entropy of modes under about 100 cm⁻¹ is damped by Grimme's formula. Only one conformer counts, so entropies and free energies of floppy molecules are rough. All the methods share these terms, and the spin–orbit shift.", "charges_and_bond_orders": "Intrinsic charges and spin populations come from the DFT code's own form of intrinsic atomic orbitals, and bond orders are Wiberg–Mayer indices in similar orbitals.", "spin_orbit_coupling": "Its shift is that of self-consistent two-component PBE0, in a triple-zeta basis with spin–orbit core potentials on heavy atoms. A light degenerate radical has its first-order lowering instead, and a free F, Cl or Br atom has its hydride's shift plus that lowering (an atom's from the DFT code's built-in PBE atom)."}, "check_against_measurements": "This reaction counts as unchecked, as the check had too few cases like it. On 30 measured transition metals' bond enthalpies (nearly all to F, Cl or methyl, and none of them to Zr or Hf), ωB97M-V is off by a mean of 18 kJ/mol (4.8%), and passes the marks that were set beforehand.", "check_of_the_search": "Of 139 random reactions that were searched again, with 2.5 times the effort and other random starts, 0 of 263 species and 2 of 32 saddles came out over 4 kJ/mol lower. The largest fall in a barrier was 41 kJ/mol (13%). The reaction enthalpies moved by a mean of 0.1 kJ/mol (0.04%). That leaves out 1 whose repeat hadn't ended.", "products_less_reactants": {"enthalpy_at_298_K_kJ_per_mol": {"ωB97M-V": 381.0, "PBE0-D3(BJ)": 375.7, "r²SCAN-D4": 373.8, "ωB97M(2)": 379.9, "CCSD(T)": 376.9}, "agreement": "The 5 values agree on its sign. They span 7 kJ/mol, or 2% of ωB97M-V's.", "its_parts_kJ_per_mol": {"ωB97M-V electronic energy": 388.7, "spin–orbit shift": -2.2, "PBE0-D3(BJ) zero-point energy": -7.9, "heating to 298 K": 2.3}, "PBE0-D3(BJ)_entropy_at_298_K_J_per_mol_K": 148, "ωB97M-V_Gibbs_energy_at_1_bar_kJ_per_mol": {"298 K": 337, "500 K": 305, "700 K": 272}, "D3(BJ)_dispersion's_part_of_PBE0's_value_kJ_per_mol": 8.9}, "the_broken_bond_in_PBE0-D3(BJ)": {"ligand": "SH", "distances_Å": {"Zr–S": 2.494}, "bond_order": 0.9, "relaxed_force_constant_N_per_m": 165, "ligand's_intrinsic_charge_e": -0.43, "ligand's_Bader_charge_e": -0.63, "electronic_energy_to_part_the_unrelaxed_fragments_kJ_per_mol": 405, "their_relaxation_afterwards_kJ_per_mol": {"the rest": -22, "the ligand": 0}}, "ceilings_on_the_rate": {"method": "A rough ceiling, as no path was searched: the equilibrium constant, times the rate at which the two products would rejoin if every collision of hard spheres 5 Å across did so, and at most kT/h. A barrier to rejoining, a change of spin or the need to line up makes the real rate lower, perhaps by powers of ten. It's the forward rate alone, in the high-pressure limit, so a small molecule at a reactor's pressure can be far slower, and a surface far faster. The rates aren't checked against measurements, and an error of 10 kJ/mol changes one 8-fold at 300 °C. The methods share their entropies, whose error can be tenfold too, and isn't in the spread.", "200 °C": {"log10_of_the_rate_per_s": {"ωB97M-V": -24.2, "PBE0-D3(BJ)": -23.7, "r²SCAN-D4": -23.5, "ωB97M(2)": -24.1, "CCSD(T)": -23.8}, "spread_across_methods_in_powers_of_ten": 0.8, "in_ωB97M-V": {"set_by": "the products' parting", "ΔH_kJ_per_mol": 380, "log10_of_the_prefactor_of_exp(−ΔH/RT)_per_s": 17.7}}, "300 °C": {"log10_of_the_rate_per_s": {"ωB97M-V": -16.9, "PBE0-D3(BJ)": -16.4, "r²SCAN-D4": -16.2, "ωB97M(2)": -16.8, "CCSD(T)": -16.5}, "spread_across_methods_in_powers_of_ten": 0.7, "in_ωB97M-V": {"set_by": "the products' parting", "ΔH_kJ_per_mol": 379, "log10_of_the_prefactor_of_exp(−ΔH/RT)_per_s": 17.7}}, "400 °C": {"log10_of_the_rate_per_s": {"ωB97M-V": -11.7, "PBE0-D3(BJ)": -11.3, "r²SCAN-D4": -11.1, "ωB97M(2)": -11.6, "CCSD(T)": -11.4}, "spread_across_methods_in_powers_of_ten": 0.6, "in_ωB97M-V": {"set_by": "the products' parting", "ΔH_kJ_per_mol": 378, "log10_of_the_prefactor_of_exp(−ΔH/RT)_per_s": 17.7}}}, "species": [{"species": "Zr(OMe)3(SH)", "name": "trimethoxo(sulfanyl)zirconium", "formula": "C3H10O3SZr", "spin": "singlet", "starts_relaxed": {"by the learned potential": 32, "by DFT, until clearly higher": 1}, "in_PBE0-D3(BJ)": {"bonds_to_the_centre": [{"ligand": "OMe", "count": 3, "distances_Å": {"Zr–O": 1.91}, "bond_order": 1.0, "relaxed_force_constant_N_per_m": 395, "ligand's_intrinsic_charge_e": -0.36}, {"ligand": "SH", "count": 1, "distances_Å": {"Zr–S": 2.494}, "bond_order": 0.9, "relaxed_force_constant_N_per_m": 165, "ligand's_intrinsic_charge_e": -0.43}], "angles_degrees": {"O–Zr–O": [109, 112], "O–Zr–S": [105, 110]}, "centre's_charge_e": {"intrinsic": 1.5, "Bader": 2.54}, "dipole_moment_D": 3.48, "highest_filled_level_eV": -6.81, "orbital_gap_eV": 6.36, "zero_point_energy_kJ_per_mol": 348.7, "entropy_at_298_K_J_per_mol_K": 518, "strongest_harmonic_infrared_bands_[cm⁻¹,km/mol]": [[530, 113], [1208, 1348], [1252, 201], [3013, 326], [3083, 158]], "atoms_Å": "Zr 0.000 0.000 0.000; C 3.230 -0.616 0.248; O 1.870 -0.371 0.127; H 3.673 -0.796 -0.736; H 3.411 -1.496 0.874; H 3.738 0.240 0.702; C -0.602 3.119 0.858; O -0.386 1.823 0.405; H -1.264 3.119 1.728; H -1.066 3.719 0.070; H 0.344 3.592 1.139; C -1.637 -2.039 2.010; O -0.951 -1.201 1.142; H -2.227 -1.458 2.724; H -2.318 -2.690 1.452; H -0.940 -2.670 2.570; S -0.756 -0.312 -2.356; H -0.393 -1.607 -2.364"}}, {"species": "Zr(OMe)3", "name": "trimethoxozirconium", "formula": "C3H9O3Zr", "spin": "doublet", "⟨S²⟩_in_ωB97M-V": 0.751, "starts_relaxed": {"by the learned potential": 32, "by DFT, until clearly higher": 1}, "in_PBE0-D3(BJ)": {"bonds_to_the_centre": [{"ligand": "OMe", "count": 3, "distances_Å": {"Zr–O": 1.922}, "bond_order": 0.99, "relaxed_force_constant_N_per_m": 376, "ligand's_intrinsic_charge_e": -0.39}], "angles_degrees": {"O–Zr–O": [120]}, "centre's_charge_e": {"intrinsic": 1.18, "Bader": 2.04}, "centre's_intrinsic_spin_population": 1.05, "dipole_moment_D": 0.02, "highest_filled_level_eV": -4.37, "orbital_gap_eV": 3.2, "zero_point_energy_kJ_per_mol": 324.6, "entropy_at_298_K_J_per_mol_K": 470, "strongest_harmonic_infrared_bands_[cm⁻¹,km/mol]": [[526, 232], [1181, 38], [1207, 1422], [3007, 354], [3076, 207]], "atoms_Å": "Zr 0.000 0.000 0.000; C -3.122 -0.926 0.592; O -1.811 -0.550 0.332; H -3.511 -0.404 1.472; H -3.182 -2.003 0.779; H -3.768 -0.691 -0.260; C 1.461 -0.836 -2.849; O 0.862 -0.477 -1.650; H 1.580 0.039 -3.496; H 0.855 -1.576 -3.383; H 2.452 -1.267 -2.674; C 1.647 1.797 2.238; O 0.945 1.039 1.312; H 1.871 1.204 3.130; H 1.061 2.669 2.547; H 2.593 2.152 1.817"}}, {"species": "SH", "name": "sulfanyl radical", "formula": "HS", "smiles": "[SH]", "spin": "doublet", "⟨S²⟩_in_ωB97M-V": 0.753}], "run_times": ["search over shapes, conformers and spins, with the learned potential OrbMol-v2, 3 runs (2 to 18 atoms): 11 to 163 s each on 4 vCPUs (AMD EPYC).", "PBE0-D3(BJ) relaxations and vibrations, in the DFT code, 2 runs (16 to 18 atoms): 211 to 295 s each on 8 vCPUs (AMD EPYC).", "single points in four functionals, with PBE0's charges and bond orders, in the DFT code, 2 runs (16 to 18 atoms): 149 to 196 s each on 8 vCPUs (AMD EPYC).", "PBE0-D3(BJ) relaxations and vibrations, in the DFT code (2 atoms): 5 s on 4 vCPUs (AMD EPYC).", "single points in four functionals, with PBE0's charges and bond orders, in the DFT code (2 atoms): 8 s on 4 vCPUs (AMD EPYC).", "PBE0 single points without and with spin–orbit coupling, in the DFT code (18 atoms): 18 s on 8 vCPUs (AMD EPYC).", "CCSD(T) in a triple-zeta basis, and MP2 in a quadruple-zeta one, in the DFT code (18 atoms): 454 s on 16 vCPUs (AMD EPYC).", "PBE0 single points without and with spin–orbit coupling, in the DFT code, 2 runs (2 to 16 atoms): 4 to 193 s each on 4 vCPUs (AMD EPYC).", "CCSD(T) in a triple-zeta basis, and MP2 in a quadruple-zeta one, in the DFT code, in which at least one calculation stopped for want of memory (16 atoms): 143 s on 16 vCPUs (AMD EPYC).", "CCSD(T) in a triple-zeta basis, and MP2 in a quadruple-zeta one, in the DFT code (16 atoms): 980 s on 32 vCPUs (AMD EPYC).", "CCSD(T) in a triple-zeta basis, and MP2 in a quadruple-zeta one, in the DFT code (2 atoms): 4 s on 4 vCPUs (AMD EPYC).", "PBE0-D3(BJ) single points of the two unrelaxed fragments, in the DFT code (16 atoms): 19 s on 4 vCPUs (AMD EPYC)."]}